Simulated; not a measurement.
{"formula": "Rb2TlPuCl6", "space_group": "P2_1/c", "property": "magnetic ground state among collinear orders", "method": {"name": "r²SCAN+rVV10", "program": "dft", "known_error": "On compounds of Ce, Yb and the actinides in our tests, it told rightly whether a magnet has a net moment or is an antiferromagnet in 29 of 41, and gave moments to 30 of 43 that have no magnetic order."}, "notes": ["The moments are spins alone, and a site's is that within a sphere whose radius is about 0.4 of its atom's shortest bond.", "The values with spin–orbit coupling rest on a further run, with no atom moved and the spins started along c. All the others leave it out. A small change in an actinide's spin doesn't show that the coupling matters little.", "A partly filled 5f shell has several states in r²SCAN, and a calculation can end in one that is up to 0.1 eV per atom above the lowest, with another gap and another ranking of the magnetic orders.", "The moments on plutonium are the spins alone, without the orbital moment, which opposes the spin and is usually as large or larger. The real moments on plutonium, and their order, may be quite different, or they may vanish. With five 5f electrons plutonium's real moment is about 1 μB at most, and with six it is zero, so a larger spin here doesn't mean a larger real moment.", "r²SCAN puts the filled 5f levels of plutonium too high and the empty ones too low, so the real gap may be much wider than r²SCAN's, as it was by 1.5 to 2 eV in our tests of three dioxides.", "With spin–orbit coupling a gap in r²SCAN+rVV10 is usually too narrow, so it needn't be nearer the real one than the gap without."], "caution": "Some of these results are doubtful; see the notes after them.", "values": {"magnetic_order": "ferromagnetic", "kind_of_order_is_decided_in_this_method": false, "net_moment_μB_per_formula_unit": 5.0, "magnetisation_T": 0.18, "site_moments_μB": {"Pu": 4.7}, "with_spin_orbit": {"sizes_of_spin_moments_μB": {"Pu": 4.53}, "net_spin_moment_μB_per_formula_unit": 4.85}, "without_it_on_the_same_k_points": {"sizes_of_spin_moments_μB": {"Pu": 4.7}, "net_spin_moment_μB_per_formula_unit": 5.0}, "list_of_orders": [{"order": "spins opposed in none of the Pu–Pu pairs at 7.44 Å and all at 7.61 Å", "energy_meV_per_magnetic_atom": -0.4}, {"order": "spins opposed in none of the Pu–Pu pairs at 7.44 Å and half at 7.61 Å", "energy_meV_per_magnetic_atom": -0.1}, {"order": "parallel spins", "energy_meV_per_magnetic_atom": 0}, {"order": "spins opposed in all of the Pu–Pu pairs at 7.44 Å and none at 7.61 Å", "energy_meV_per_magnetic_atom": 0.0}]}, "structure": {"cell": {"a": 7.454, "b": 8.258, "c": 12.727, "beta": 122.38}, "sites": [["Rb", "4e", 0.2083, 0.0861, 0.7463], ["Tl", "2a", 0, 0, 0], ["Pu", "2d", 0.5, 0, 0.5], ["Cl", "4e", 0.1506, 0.1697, 0.4498], ["Cl", "4e", 0.2701, 0.7176, 0.4306], ["Cl", "4e", 0.3969, 0.0533, 0.2644]], "relaxed_in": "r²SCAN+rVV10", "starting_structure": "a calculated one from the Alexandria database"}, "ground_state": {"method": "r²SCAN+rVV10", "program": "dft", "energy_above_hull_meV_per_atom": 46}, "notes_on_the_results": {"notes": ["By their coarse meshes of k-points, the list's energies can be several meV off.", "The magnetic order is undecided, since the lowest states are too close to rank with confidence. One of them has opposed spins and no net moment, and the values are for another. The spins lie 7.4 Å or more apart and hardly couple, so they would be paramagnetic at all but the lowest temperatures.", "This is the lowest state found from six collinear starts. The list's distances and energies, per Pu, are from rougher runs with fewer k-points, on the structure relaxed from parallel spins. With the two compared states relaxed and with the full k-points, the best other state lies 0.1 meV per Pu higher. The list leaves out further states, from +0.1 up."]}}